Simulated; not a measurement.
{"formula": "La14CSb8O7", "space_group": "P4bm", "property": "Bader charges", "method": {"name": "r²SCAN+rVV10, with Bader's analysis of the density", "program": "our DFT code", "known_error": "In our tests on over 100 crystals, our DFT code's and VASP's mean charges of an element differed by 0.01 e in the median, and by about 0.3 e at most, in perchlorates, where our DFT code's match a calculation with all the electrons."}, "notes": ["Sites are numbered by element in the order of the structure's list, and are given only where an element's atoms differ by 0.05 e or more.", "A Bader charge is not an oxidation state: in a salt it's usually smaller, and in an alloy it also counts how the atoms share the space.", "Our own script averages the atoms' charges, and gives any maximum of the density on a bond between two like atoms of a non-metal or metalloid to those atoms.", "Electrons between the atoms, as in an electride, count as an atom's unless the density has a maximum there.", "The values leave out spin–orbit coupling."], "structure": {"cell": {"a": 13.171, "c": 9.477}, "sites": [["La", "2a", 0, 0, 0], ["La", "2b", 0.5, 0, 0.0243], ["La", "4c", 0.1094, 0.6094, 0.6859], ["La", "4c", 0.2509, 0.7509, 0.0142], ["La", "8d", 0.0091, 0.7508, 0.3445], ["La", "8d", 0.115, 0.154, 0.6783], ["C", "2a", 0, 0, 0.7494], ["Sb", "2a", 0, 0, 0.373], ["Sb", "2b", 0.5, 0, 0.3846], ["Sb", "4c", 0.2588, 0.7588, 0.3718], ["Sb", "8d", 0.0013, 0.7491, 0.9862], ["O", "2b", 0.5, 0, 0.7887], ["O", "4c", 0.236, 0.736, 0.7738], ["O", "8d", 0.0289, 0.7593, 0.588]], "relaxed_in": "r²SCAN+rVV10", "starting_structure": "a calculated one from the Materials Project"}, "values": {"mean_charges_e": {"La": 1.78, "C": -1.86, "Sb": -1.67, "O": -1.38}, "charges_of_unlike_sites_e": {"La1": 1.57, "La2": 1.72, "La3": 1.98, "La4": 1.7, "La5": 1.7, "La6": 1.85, "Sb1": -1.58, "Sb2": -1.7, "Sb3": -1.68, "Sb4": -1.68}, "mean_basin_volumes_Å3": {"La": 22.8, "C": 18.4, "Sb": 47.0, "O": 15.4}}, "ground_state": {"method": "r²SCAN+rVV10", "program": "our DFT code", "energy_above_hull_meV_per_atom": 17, "magnetic_order": "none"}, "run_times": {"this_property": ["Our DFT code, r²SCAN+rVV10 single point with Bader charges (60 atoms, 54 k-points): 2.8 min on 16 vCPUs (AMD EPYC)."]}}